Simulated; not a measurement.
{"formula": "Rb4IrO6", "space_group": "R-3c", "property": "plasma frequency and Fermi velocity", "method": {"name": "r²SCAN", "program": "The DFT code and BoltzTraP2 26.3.1", "known_error": "In our tests on 28 metals, its plasma frequencies missed the measured ones by 13% in the median and were mostly too high, most of all in the magnets Fe and FeSn, at 1.7 and 2.6 times the measured."}, "notes": ["BoltzTraP2 interpolated the bands from 355 irreducible k-points. The sums over the Fermi surface are at 300 K, without spin–orbit coupling, averaged over magnetic domains. The plasma frequency is Drude's, unscreened. All electrons are taken to have one mean free path λ, which isn't calculated. Correlations that make electrons heavier are left out.", "These are the figures of the magnetic order that is given, and can change much with that order.", "The remaining notes are on the crystal's structure and ground state.", "Without a U, r²SCAN can turn an insulating oxide or halide with moments into a metal.", "The magnetic orders were compared without spin–orbit coupling, which is strong on Ir, and can change which is lowest.", "r²SCAN can give a metal moments that are too large, or that the real one lacks, and can choose the wrong order."], "caution": "Some of these results are doubtful; see the notes after them.", "structure": {"cell": {"a": 10.463, "c": 13.44}, "sites": [["Rb", "6a", 0, 0, 0.25], ["Rb", "18e", 0.3574, 0, 0.25], ["Ir", "6b", 0, 0, 0], ["O", "36f", 0.0146, 0.1535, 0.4188]], "relaxed_in": "r²SCAN", "starting_structure": "a calculated one from the Alexandria database"}, "values": {"plasma_frequency_eV": 0.22, "rms_fermi_velocity_1e5_m_per_s": 0.49, "resistivity_times_mean_free_path_1e-16_ohm_m2": 516, "lowest_plasma_frequency_eV": 0.21, "highest_plasma_frequency_eV": 0.23, "resistivity_times_mean_free_path_along_best_axis_1e-16_ohm_m2": 482, "resistivity_times_mean_free_path_along_worst_axis_1e-16_ohm_m2": 604, "spin_polarisation_of_current_percent": 100}, "ground_state": {"method": "r²SCAN", "program": "dft", "energy_above_hull_meV_per_atom": 22, "magnetic_order": "ferromagnetic", "kind_of_order_is_decided_in_this_method": false}, "notes_on_the_results": {"notes": ["The plasma frequency is 0.23 eV in the ab plane and 0.21 along c, with a root mean square of 0.22.", "The resistivity times λ is 482 × 10⁻¹⁶ Ω m² in the ab plane and 604 along c, with a harmonic mean of 516.", "The mean plasma frequency is 0.22 eV for the majority spin and 0.01 eV for the minority spin, which add in squares. In these sums the two spins have 0.15 and 0.00 states per eV and atom. With one relaxation time, the current's spin polarisation is 100%, in favour of the majority spin.", "A plasma frequency under 0.2 eV may be mostly the k-mesh's noise.", "The remaining notes are on the crystal's structure and ground state.", "The magnetic order is undecided, since the lowest states are too close to rank with confidence.", "A distortion to a lower symmetry strains the crystal by up to 0.5% and shifts atoms by up to 0.04 Å, which is averaged out in the structure that is given.", "The ground state's Fermi level lies about 0.2 eV above a gap of about 0.3 eV, with 2 electrons between them for every 22 atoms.", "Spin–orbit coupling takes the ground state's density of states at the Fermi level from 0.26 to 0.40 per eV per atom."]}, "run_times": {"this_property": ["r²SCAN single point with band energies, 5 runs (22 atoms, 240 k-points, spin-polarised): from 54 s (bands at 55 k-points) to 4.8 min (bands at 320 k-points) on 16 vCPUs (Intel Xeon), summing to 14 min.", "BoltzTraP2, band interpolation and Boltzmann transport, 3 runs (22 atoms, 10 bands): from 3 s (55 irreducible k-points) to 3 s (355 irreducible k-points) on 4 vCPUs (AMD EPYC), summing to 9 s.", "Together these used 3.7 vCPU-hours."]}}